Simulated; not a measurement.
{"step": "Al(CH3CH(CH2)CH3)2(acac)* → Al(CH3CH(CH2)CH3)(acac)* + CH3CH(CH2)CH3*", "abbreviations": {"CH3CH(CH2)CH3": "isobutyl, C4H9", "acac": "acetylacetonate, C5H7O2"}, "face": "CoAl(110)", "about": "Part of a network of reactions for the thermal atomic layer deposition of CoAl on itself. The slab was cut from the crystal at rev-vdW-DF2's lattice (a = 2.839 Å), and is 6.2 Å thick, with its lowest 50% of atoms held and Al and Co outermost. It's the face that NiAl and RhAl have lowest in rev-vdW-DF2, and its surface energy is 5% above that of CoAl's own lowest, (210), at the middle of the film's range of chemical potentials. In rev-vdW-DF2's tests of this slab with Cl, CO and an adatom, a finer k-mesh than the energies' moved an energy of adsorption by up to 0.02 eV (0.8%), a wider cell (where the site was the same) by 0.006 eV (0.3%), and more held layers by 0.04 eV (1.9%), where the percentages are of those energies' mean size. The clean slab has no moment in rev-vdW-DF2, but r²SCAN+rVV10 has a magnetic state that is 41 meV an atom lower, which isn't used.", "method": "Plane-wave PAW DFT in our DFT code. rev-vdW-DF2 made the structures and vibrations, from starts that learned potentials proposed, and r²SCAN+rVV10, optB88-vdW and RPBE are single points on those structures. optB88-vdW is close kin to rev-vdW-DF2, so their agreement shows little, and RPBE has no dispersion, so it binds large fragments too weakly. A star marks what is adsorbed. Each fragment is alone in its cell on a clean face, where a film that grows is crowded and rough. Energies are electronic, with no zero-point energy unless they say so. The slab is Al56Co56, with its lowest 56 atoms held, in a cell of 1.60 nm² by 27.5 Å, with a dipole correction. Its k-mesh is 2×2 shifted for structures and 2×2 shifted for energies, which are extrapolated from a Gaussian smearing of 0.2 eV. Each energy had a search for lower electronic states. rev-vdW-DF2's also tested for a magnet, and the other methods have spin only where it found one. Wavenumbers are with the slab held still, so by the reduced mass the stretch of a bond to one of its atoms is too low, by up to about half where that atom is much the lighter. Reactants and products are each at their lowest found, and apart, from runs that aren't among those timed here. Free molecules and solids were relaxed in rev-vdW-DF2 too, in cells and meshes of their own, and each method has one cutoff for them and the slab. Atoms count as bonded within 1.22 times the sum of their covalent radii plus 0.1 Å, and hollows of different stacking aren't told apart.", "search": "The learned potential PET-MAD began 18 scans and 40 guesses with the bonds half made, and refined the lowest, which it also tried at 24 other places. Another learned potential climbed from 32 copies of the lowest tops. DFT tried 4 of the lowest paths, and a lower one may exist. Moves between sites and conformers are taken to be faster than the step. One calculator jumped between all these structures, which is the likely cause of any warning on its trajectory's energy.", "known_errors": ["Against 15 barriers of small molecules on Ru, Rh, Ir and NiAl, derived from measurements (three are those of functionals that match molecular beams, one of them RPBE), the mean absolute error was 0.41 eV (46% of the mean size) in rev-vdW-DF2, 0.50 (55%) in r²SCAN+rVV10, 0.35 (39%) in optB88-vdW and 0.16 (18%) in RPBE. On average rev-vdW-DF2 put the 7 from the gas 0.56 eV (77%) too low, the 5 splittings on the surface 0.29 eV (31%) too low and the 3 recombinations 0.28 eV (22%) too high. In rev-vdW-DF2, 29 differences between them of over 0.2 eV (0.87 on average) were 58% off, and 86% had the right sign. So rev-vdW-DF2 missed our pass mark (0.2 eV and 25%, with differences under 50% off and 85% right in sign). RPBE met it. Trends between faces are barely tested. No measured case had a halogen, a precursor or a large ligand, or was on Mo or a silicide.", "In all 26 whole reactions that were checked against tabulated enthalpies (of metal halides, carbonyls and RuO₄), all four methods put the way from the gaseous precursor to the film too far uphill, by a mean 1.6 to 1.9 eV a molecule (47% to 57% of the mean size). Their spread doesn't show this error, and how it's shared among the steps is unknown.", "A random 162 steps were searched again on PET-MAD alone, about three times as hard and from another seed. In rev-vdW-DF2 its top was over 0.1 eV lower (about 14% of a typical barrier) in 24, and that much higher in 11. Only 10 of the lower ones were converged saddles that lead to the products, and those were at most 0.5 eV lower.", "As a test of the program alone, VASP made r²SCAN+rVV10 single points on the same structures for 1099 steps of smaller fragments without spin. Its barriers differed from our DFT code's by a mean 0.004 eV (0.6% of their mean size), and by at most 0.03."], "outcome": "The top is a saddle that was converged on DFT's forces, with a negative curvature along its mode. DFT relaxations from its two sides gave the structures before and after it. Those could stop at 0.05 eV/Å, so either may be a shelf and no true minimum.", "top_above_the_reactants_eV": {"rev-vdW-DF2": 0.74, "r²SCAN+rVV10": 0.71, "optB88-vdW": 0.81, "RPBE": 1.07, "range": "0.36 eV, 43% of their mean size (0.10 eV without RPBE)"}, "top_above_the_free_molecule_eV": {"rev-vdW-DF2": -1.33, "r²SCAN+rVV10": -1.65, "optB88-vdW": -1.27, "RPBE": 1.8, "range": "3.45 eV, 228% of their mean size (0.38 eV without RPBE)", "signs": "differ, but only by RPBE's"}, "reaction_energy_eV": {"rev-vdW-DF2": -0.72, "r²SCAN+rVV10": -0.84, "optB88-vdW": -0.55, "RPBE": -0.65, "range": "0.29 eV, 42% of their mean size (0.29 eV without RPBE)", "signs": "agree"}, "rates": {"about": "By transition-state theory, at kT/h over the highest in free energy of the top and the two sides, with no tunnelling, diffusion or count of equivalent paths. Where two fragments meet, a constant is per site, and is to be multiplied by both coverages. The adsorbate's atoms vibrate harmonically on a rigid slab, with imaginary modes and those under 50 cm⁻¹ raised to that, which understates the entropy of what is loosely bound.", "°C": [200, 300, 400], "forward": {"rev-vdW-DF2_zero_point_change_to_the_top_eV": -0.04, "rev-vdW-DF2_prefactor_over_the_top_at_300_°C_per_s": "2.9e+12", "log10_rate_constant_per_s": {"rev-vdW-DF2": [5.0, 6.3, 7.3], "r²SCAN+rVV10": [5.3, 6.6, 7.5], "optB88-vdW": [4.2, 5.7, 6.8], "RPBE": [1.4, 3.4, 4.8], "range": [3.9, 3.2, 2.7], "range_without_RPBE": [1.1, 0.9, 0.7]}}, "backward": {"rev-vdW-DF2_zero_point_change_to_the_top_eV": 0.03, "rev-vdW-DF2_prefactor_over_the_top_at_300_°C_per_s": "6.0e+11", "log10_rate_constant_per_s": {"rev-vdW-DF2": [-4.1, -1.3, 0.6], "r²SCAN+rVV10": [-4.9, -2.0, 0.0], "optB88-vdW": [-3.0, -0.4, 1.4], "RPBE": [-6.8, -3.6, -1.3], "range": [3.8, 3.2, 2.7], "range_without_RPBE": [1.9, 1.6, 1.4]}}, "from_the_gas": {"about": "Of an ideal gas that is trapped at every collision, and then either leaves or takes this step, on 15 sites a nm².", "collisions_per_site_and_s_at_10_Pa": [5200.0, 4700.0, 4400.0], "log10_chance_per_collision": {"rev-vdW-DF2": [0.0, 0.0, 0.0], "r²SCAN+rVV10": [0.0, 0.0, 0.0], "optB88-vdW": [0.0, 0.0, -0.1], "RPBE": [-27.9, -24.6, -22.3], "range": [27.9, 24.6, 22.3], "range_without_RPBE": [0.0, 0.0, 0.1]}}}, "in_rev-vdW-DF2": {"apart": {"Al(CH3CH(CH2)CH3)2(acac)*": "H to 1 Co; C to 1 Co (×2); O to 1 Al (×2); C to 1 Al and 1 Co", "Al(CH3CH(CH2)CH3)(acac)*": "Al to 2 Al and 1 Co; C to 1 Co (×2); O to 1 Al (×2); C to 1 Al and 1 Co", "CH3CH(CH2)CH3*": "C to 1 Al and 2 Co"}, "along_the_path": {"before": {"eV_against_the_top_on_the_structures_mesh": -0.07, "parting_Al1–C15_Å": 2.46, "bonded": "Al to 2 Al and 1 Co; C to 1 Al and 1 Co; H to 1 Al; H to 1 Co; C to 1 Co (×3); O to 1 Al (×2)"}, "top": {"eV_against_the_top_on_the_structures_mesh": 0.0, "parting_Al1–C15_Å": 2.98, "bonded": "Al to 2 Al and 1 Co; C to 1 Al; C to 1 Co (×3); O to 1 Al (×2)"}, "after": {"eV_against_the_top_on_the_structures_mesh": -1.08, "parting_Al1–C15_Å": 5.24, "bonded": "Al to 2 Al and 1 Co; C to 1 Co (×3); C to 1 Al and 1 Co; O to 1 Al (×2)"}}, "at_the_top": {"bonds_to_the_slab_Å": {"Al1–Co(s)": [2.52], "Al1–Al(s)": [2.68, 2.95], "C15–Al(s)": [2.15], "C32–Co(s)": [2.02], "O33–Al(s)": [1.89], "C34–Co(s)": [2.1], "C36–Co(s)": [2.02], "O41–Al(s)": [1.99]}, "own_bonds_Å": {"Al1–C2": 1.98, "C2–C5": 1.54, "C5–C7": 1.53, "C5–C11": 1.53, "C15–C18": 1.55, "C18–C20": 1.52, "C18–C24": 1.53, "C28–C32": 1.52, "Al1–O33": 1.83, "C32–O33": 1.45, "C32–C34": 1.48, "C34–C36": 1.45, "C36–C37": 1.51, "Al1–O41": 1.85, "C36–O41": 1.44}, "bader_charge_e": -1.39, "bader_charges_e": {"Al1": 2.22, "C2": -0.65, "C5": 0.09, "C7": 0.01, "C11": 0.03, "C15": -0.58, "C18": 0.08, "C20": -0.01, "C24": 0.01, "C28": 0.04, "C32": 0.28, "O33": -1.44, "C34": -0.18, "C36": 0.3, "C37": 0.03, "O41": -1.4}, "work_function_eV": {"clean": 5.01, "with_it": 4.26}, "d_band_centre_of_the_bonded_atoms_when_clean_eV": -0.72, "largest_move_of_a_slab_atom_Å": 0.23, "wavenumbers_cm-1": "53i 44 55 60 65 88 99 109 123 132 151 159 176 182 195 197 210 245 247 259 277 284 291 297 307 319 326 337 353 358 371 388 397 415 431 436 495 495 502 545 575 626 664 685 752 776 782 806 878 896 902 912 933 936 937 939 982 989 992 1004 1014 1017 1026 1050 1076 1097 1140 1144 1154 1159 1162 1187 1209 1256 1296 1301 1310 1313 1345 1346 1350 1351 1358 1360 1366 1372 1390 1407 1417 1418 1424 1425 1425 1431 1436 1443 1447 1450 2588 2721 2862 2876 2887 2890 2894 2896 2907 2927 2946 2949 2957 2959 2959 2971 2972 2983 2985 2987 2992 2997 3002 3020 3031", "structure_Å": "Al1 0.00 0.00 2.20; C2 0.07 -0.60 4.08; H3 0.94 -0.16 4.60; H4 -0.81 -0.09 4.51; C5 -0.03 -2.10 4.41; H6 0.86 -2.62 3.99; C7 -1.27 -2.73 3.76; H8 -1.35 -3.80 4.00; H9 -2.19 -2.24 4.13; H10 -1.26 -2.64 2.66; C11 -0.03 -2.34 5.92; H12 0.87 -1.92 6.39; H13 -0.07 -3.42 6.16; H14 -0.90 -1.86 6.39; C15 2.64 -1.36 1.99; H16 1.64 -1.66 2.34; H17 3.12 -2.37 1.91; C18 3.39 -0.54 3.06; H19 2.85 -0.70 4.01; C20 3.40 0.97 2.81; H21 2.40 1.42 2.88; H22 4.07 1.50 3.50; H23 3.81 1.19 1.78; C24 4.81 -1.08 3.28; H25 5.31 -0.53 4.09; H26 4.79 -2.14 3.54; H27 5.43 -0.98 2.37; C28 -3.74 0.70 2.92; H29 -4.55 1.44 2.98; H30 -3.18 0.72 3.88; H31 -4.18 -0.29 2.79; C32 -2.80 1.03 1.77; O33 -1.76 0.02 1.69; C34 -2.19 2.38 1.82; H35 -2.86 3.13 2.27; C36 -0.80 2.77 1.89; C37 -0.45 3.98 2.73; H38 0.52 4.41 2.43; H39 -1.21 4.77 2.66; H40 -0.36 3.67 3.79; O41 0.27 1.82 2.03; Al(s) 0.97 1.91 0.17; Al(s) -1.30 0.15 -0.14; Co(s) 1.11 -0.59 0.01; Al(s) 3.40 -1.39 -0.02; Co(s) -3.60 1.16 -0.08; Co(s) -1.36 2.86 -0.05"}}, "notes": ["Whatever has over nine atoms other than H is in a wider cell than the rest. Each energy is taken against its own cell's clean slab.", "In RPBE the reactant lies above the free molecule at this structure, so that method's rates here mean little.", "No barrier was sought between the gas and its adsorbed state."], "doubts": ["Some of these results are doubtful; see the notes after them."], "notes_on_the_results": {"doubts": ["Al(CH3CH(CH2)CH3)(acac)* had the program's warning on its electronic state: unconfirmed nonmagnetic state.", "The top had the program's warning on its electronic state: unconfirmed nonmagnetic state."]}, "run_times": ["a search for a fragment's poses with the learned potential PET-MAD (153 atoms): 2,044 s on 16 vCPUs (AMD EPYC).", "a search for a step's saddles with the learned potential PET-MAD (153 atoms): 2,169 s on 16 vCPUs (AMD EPYC).", "rev-vdW-DF2 search for a saddle and its ends in our DFT code, with the learned potential PET-MAD choosing the steps, 2 runs (153 atoms): 2,121 to 2,312 s each on 16 vCPUs (AMD EPYC, Intel Xeon).", "rev-vdW-DF2 relaxation of a slab in our DFT code (112 atoms): 90 s on 16 vCPUs (AMD EPYC).", "rev-vdW-DF2 single point on a slab in our DFT code, with a search for lower electronic states, 3 runs (112 to 153 atoms): 52 to 2,278 s each on 16 vCPUs (AMD EPYC).", "r²SCAN+rVV10 single point on a slab in our DFT code, with a search for lower electronic states, 2 runs (112 to 153 atoms): 224 to 229 s each on 16 vCPUs (AMD EPYC).", "optB88-vdW single point on a slab in our DFT code, with a search for lower electronic states, 2 runs (112 to 153 atoms): 51 to 65 s each on 16 vCPUs (AMD EPYC).", "RPBE single point on a slab in our DFT code, with a search for lower electronic states, 2 runs (112 to 153 atoms): 40 to 48 s each on 16 vCPUs (AMD EPYC).", "searches for saddles and their ends with a learned potential, and not DFT (153 atoms): 30 s on one shared H100.", "rev-vdW-DF2 force constants of an adsorbate by finite differences in our DFT code, 7 runs (153 atoms): 1,029 to 2,564 s each on 16 vCPUs (AMD EPYC, Intel Xeon)."]}